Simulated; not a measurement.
{"formula": "NaSc(CN2)2", "space_group": "Pbcn", "property": "band gap", "method": {"name": "HSE06, without phonons or spin–orbit coupling, but for the values that name the coupling", "program": "dft", "known_error": "In our tests on crystals other than halides to which it gave 4 to 6 eV, HSE06 missed 14 measured band gaps by 0.4 eV on average, nearly always too narrow, and 28 edges of absorption by as much, either way."}, "notes": ["HSE06's band edges were sought on its k-mesh, at points where the ground state's bands lie at or near their edges, and where its own levels pointed to a narrower gap. So a place that symmetry doesn't fix is usually taken from those bands, and is only rough.", "Coordinates of k are in the reciprocal axes of the conventional cell."], "structure": {"cell": {"a": 9.663, "b": 7.094, "c": 5.919}, "sites": [["Na", "4c", 0, 0.1203, 0.25], ["Sc", "4c", 0, 0.6223, 0.25], ["C", "8d", 0.2446, 0.3716, 0.0903], ["N", "8d", 0.1194, 0.4016, 0.0657], ["N", "8d", 0.1328, 0.1566, 0.614]], "relaxed_in": "r²SCAN", "starting_structure": "a calculated one from the Open Quantum Materials Database"}, "values": {"band_gap_eV": 4.41, "gap_type": "indirect", "valence_top_at": "Γ", "conduction_bottom_at": "near k = (0.33, 0, 0)", "least_direct_gap_eV": 4.5, "least_direct_gap_at": "near k = (0.22, 0, 0)", "band_gap_with_spin_orbit_eV": 4.41}, "ground_state": {"method": "r²SCAN", "program": "dft", "energy_above_hull_meV_per_atom": 0, "band_gap_eV": 3.45, "magnetic_order": "none"}, "notes_on_the_results": {"notes": ["At their nearest, the two edges' k-points lie 0.22 Å⁻¹ apart.", "Spin–orbit coupling doesn't change the gap in r²SCAN on this structure, and so is taken not to change HSE06's."]}, "run_times": {"this_property": ["HSE06 single point with band energies (32 atoms, 18 k-points, bands at 9 k-points): 57 s on 16 vCPUs (Intel Xeon).", "r²SCAN+SOC single point with band energies (32 atoms, 24 k-points, with a search for the band edges over many further k-points): 23 s on 16 vCPUs (Intel Xeon).", "Together these used 21 vCPU-minutes.", "Of these, the runs added for a study of the band edges with spin–orbit coupling (methods run: r²SCAN+SOC) used 6.1 vCPU-minutes.", "A calculation may also rest on runs that weren't added for it."]}}